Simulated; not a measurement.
{"material": "amorphous SiO₂/largely crystalline HfO₂ with an oxide layer of Ta", "family": "dipole layers between amorphous silica and largely crystalline hafnia", "design": {"dopant": "Ta", "codopant": null, "share": 50}, "added_cations_1e14_per_cm2": {"Ta": 7.26}, "method": "Learned potentials made this structure. NEP89 quenched the two films, and PET-MAD relaxed them, and then, with every mass set to 25 u, melted the middle of the stack at 5000 K, held it at 3200 K for 4.5 ps, cooled it to 1400 K in 9 ps and then to 100 K, and relaxed it. r²SCAN at 500 eV (PAW, Γ point, dipole correction) then relaxed it for up to 12 steps, towards 0.12 eV/Å. Atoms tagged 0 stayed where the potentials put them, and those tagged 2 moved as one body. The undoped stacks' and crystalline oxides' values were calculated beforehand in the DFT code, with the same PAW files. A threshold shift is the vacuum step of a blank, which is the same stack with a layer of HfO₂, less this stack's.", "check_against_measurements": "This method missed its check: for six elements, differences between mean shifts were 0.32 V off, where 0.25 was allowed and predicting no change gives 0.44. That supports a large change's direction, and not its size. The other quantities are unchecked.", "limits": "There is no silicon channel, gate metal or fixed charge, and the layer was put at the interface by hand. The potentials have no explicit long-range electrostatics. PET-MAD's energies favour large dipoles more than r²SCAN's do, so it probably exaggerates differences between layers. The slab's free faces can set its gap. The melt's height is fixed by an assumed volume for each oxide, which the added thickness mostly repeats.", "note": "This is one small glass. Its step scatters from glass to glass by 0.6 to 1.2 V, depending on the layer, so only the mean of many is a prediction. A state's shares are as the DFT code divides it among the atoms, and another division would give other shares.", "zero_of_the_shifts": "The blank only adds HfO₂ to HfO₂, which should shift nothing, yet its vacuum step lies 0.26 ± 0.05 V from that of the stack with no layer, for an unknown cause. So the zero of these shifts is unsure by about that much, and those from the blank were mostly more negative than the measured ones. This layer's mean shift is negative from the blank and positive from the stack with no layer, so the calculation doesn't show which way it moves a threshold.", "threshold_shift_of_all_cells_V": {"mean": -0.119, "standard_error": 0.067, "cells": 127, "mean_from_the_stack_with_no_layer": 0.142}, "r2SCAN": {"vacuum_step_hafnia_less_silica_eV": -0.613, "slab_gap_eV": 3.566, "highest_filled_state_shares": {"Si": 0.0, "O": 0.94, "Hf": 0.05, "Ta": 0.0}, "lowest_empty_state_shares": {"Si": 0.04, "O": 0.34, "Hf": 0.0, "Ta": 0.62}, "threshold_shift_V": -1.013, "largest_force_left_eV_per_angstrom": 0.1, "dopants": {"Ta": {"effective_coordination_number": 5.22, "oxygen_bond_angstrom": 1.947, "share_of_its_oxygens_on_Si": 0.23, "share_of_its_oxygens_on_Hf": 0.63}}, "Si_O_Si_bridges": 43, "oxygens_on_one_Si": 10, "O_O_bonds": 0}, "structure_from_the_learned_potentials": {"cell_angstrom": [10.5, 10.5, 30.0], "elements": "Si Si O O Si O O Si O Si Si Si O O O O Si Si O O O O Si O O O O O Si O Si O O O O O Si O Si O Si O O O O O O O O O Si O Si Si Si Si O Si O O O O O Si Si O O O O O O Si O O O O O O Hf O O O O O Hf O O Hf O Hf O O Hf O O O Hf Hf O Hf Hf O O Hf O O O O Hf Hf O Hf Hf Hf O O O O Hf O O O O O O O Hf O Hf Hf O O Hf O O O O Hf Hf Hf O Hf O O Ta Ta O O O O O O O O Ta O O O Ta O O O O Ta O O O Ta O Ta O Ta", "tags": "1001111011100101110100101010010110101001110001111110100011100001001110101122122121122222211111211212222112122221212111122211111121222121212111221111111111111111111111111111", "positions_angstrom": [[5.823, 3.501, 13.401], [10.06, 7.42, 6.446], [2.42, 7.739, 7.584], [3.218, 8.06, 9.945], [9.389, 1.883, 14.223], [0.646, 3.675, 9.483], [6.981, 5.903, 10.646], [6.4, 3.985, 6.992], [1.701, 2.775, 12.429], [2.374, 1.376, 12.122], [8.046, 2.399, 11.673], [7.18, 6.887, 6.14], [9.618, 8.591, 7.498], [4.23, 9.254, 12.775], [2.889, 2.609, 8.508], [0.834, 9.177, 9.866], [0.13, 5.112, 10.094], [7.824, 4.861, 9.69], [6.654, 5.325, 6.05], [9.237, 5.574, 9.452], [2.307, 5.9, 5.789], [6.117, 7.909, 5.409], [1.232, 4.334, 12.551], [0.992, 3.598, 6.983], [4.228, 4.304, 10.119], [8.722, 7.001, 5.58], [1.009, 6.476, 9.95], [6.251, 1.048, 8.556], [8.091, 9.01, 7.863], [4.84, 4.306, 17.222], [3.432, 8.661, 8.435], [1.986, 0.871, 10.658], [1.772, 0.234, 13.169], [0.709, 1.144, 8.43], [4.397, 3.793, 12.698], [4.889, 4.062, 7.562], [6.396, 6.155, 12.168], [2.571, 5.163, 8.263], [4.986, 8.916, 6.034], [1.621, 7.941, 12.072], [1.524, 0.063, 9.345], [9.314, 2.449, 12.695], [0.806, 8.001, 5.542], [0.138, 6.085, 7.207], [6.625, 2.439, 6.411], [3.973, 1.269, 12.321], [8.035, 1.097, 10.716], [5.482, 2.973, 14.894], [5.132, 6.475, 15.494], [8.069, 3.599, 10.637], [3.961, 4.894, 11.608], [2.778, 10.134, 8.427], [1.646, 7.854, 10.422], [1.266, 2.675, 8.317], [3.678, 4.028, 8.629], [6.469, 0.862, 6.932], [8.172, 6.038, 15.168], [5.124, 0.126, 12.451], [6.653, 2.407, 12.513], [7.447, 4.266, 8.192], [7.717, 10.283, 6.875], [4.834, 8.659, 7.64], [3.55, 8.438, 5.348], [6.916, 0.282, 9.882], [1.484, 5.181, 7.037], [7.299, 7.582, 7.625], [10.459, 4.776, 11.67], [7.713, 9.47, 9.358], [0.106, 2.277, 15.204], [5.354, 0.035, 6.007], [5.782, 10.395, 10.99], [2.321, 7.546, 5.97], [10.452, 0.822, 20.886], [9.997, 7.527, 16.933], [3.665, 4.251, 24.601], [6.11, 7.746, 24.649], [7.797, 0.653, 20.886], [6.43, 5.994, 22.837], [7.546, 0.746, 23.117], [2.834, 9.948, 18.868], [3.709, 5.99, 22.641], [1.134, 10.193, 16.818], [10.329, 7.604, 20.715], [8.963, 9.493, 22.64], [7.547, 4.245, 23.123], [8.917, 7.746, 24.598], [3.664, 0.746, 24.592], [2.298, 7.743, 23.119], [6.105, 0.741, 24.642], [8.809, 5.936, 17.054], [2.527, 2.228, 18.951], [6.676, 4.861, 13.15], [6.499, 0.75, 19.276], [5.214, 7.709, 20.606], [8.911, 0.748, 24.593], [2.499, 0.746, 21.019], [9.828, 9.403, 17.383], [10.211, 5.993, 24.226], [7.737, 7.823, 20.928], [2.298, 4.245, 23.123], [4.963, 9.491, 24.22], [6.428, 2.496, 22.835], [1.183, 9.494, 22.839], [1.322, 3.895, 15.814], [10.359, 4.152, 20.442], [6.109, 4.241, 24.652], [8.749, 0.494, 16.757], [8.957, 2.499, 22.641], [4.96, 5.992, 24.228], [2.295, 0.746, 23.121], [3.708, 2.502, 22.642], [9.444, 5.862, 20.675], [7.55, 7.743, 23.122], [9.282, 2.49, 20.512], [1.179, 5.993, 22.832], [5.026, 0.761, 20.621], [7.166, 9.085, 15.451], [7.132, 7.278, 17.2], [6.601, 4.23, 19.135], [8.915, 4.251, 24.598], [3.711, 9.491, 22.636], [1.178, 2.494, 22.831], [0.282, 9.643, 19.112], [2.748, 7.771, 21.01], [2.68, 4.258, 21.06], [8.116, 2.423, 15.135], [8.956, 2.599, 17.127], [3.984, 0.519, 16.496], [10.21, 9.493, 24.228], [3.9, 5.969, 20.532], [0.86, 7.741, 24.648], [0.854, 0.746, 24.65], [4.96, 2.494, 24.228], [5.103, 4.208, 20.521], [0.858, 4.242, 24.649], [7.782, 4.193, 20.898], [3.667, 7.744, 24.591], [9.378, 9.338, 20.603], [10.209, 2.494, 24.226], [3.984, 9.35, 20.528], [5.713, 9.394, 18.939], [3.807, 2.603, 20.468], [6.434, 9.492, 22.829], [8.957, 5.996, 22.64], [2.924, 9.612, 16.931], [1.325, 0.831, 19.432], [4.791, 6.247, 11.879], [5.309, 2.406, 18.703], [5.637, 6.098, 18.889], [6.02, 0.306, 13.778], [7.642, 4.166, 17.314], [3.867, 8.001, 17.278], [0.983, 4.681, 14.07], [2.502, 8.664, 15.105], [4.722, 2.503, 16.602], [8.921, 0.324, 14.129], [6.789, 7.388, 13.142], [6.357, 1.224, 16.756], [3.91, 6.052, 17.148], [2.422, 5.211, 11.88], [8.24, 6.058, 19.074], [2.45, 5.55, 16.189], [7.892, 2.376, 18.972], [7.287, 0.425, 15.248], [2.944, 2.781, 16.071], [8.267, 9.186, 18.857], [10.196, 4.31, 16.962], [2.49, 9.029, 13.337], [10.368, 1.941, 18.617], [6.769, 7.226, 15.139], [3.004, 5.89, 18.782], [6.722, 7.736, 19.226]]}, "structure_after_r2SCAN": {"cell_angstrom": [10.5, 10.5, 30.0], "elements": "Si Si O O Si O O Si O Si Si Si O O O O Si Si O O O O Si O O O O O Si O Si O O O O O Si O Si O Si O O O O O O O O O Si O Si Si Si Si O Si O O O O O Si Si O O O O O O Si O O O O O O Hf O O O O O Hf O O Hf O Hf O O Hf O O O Hf Hf O Hf Hf O O Hf O O O O Hf Hf O Hf Hf Hf O O O O Hf O O O O O O O Hf O Hf Hf O O Hf O O O O Hf Hf Hf O Hf O O Ta Ta O O O O O O O O Ta O O O Ta O O O O Ta O O O Ta O Ta O Ta", "tags": "1001111011100101110100101010010110101001110001111110100011100001001110101122122121122222211111211212222112122221212111122211111121222121212111221111111111111111111111111111", "positions_angstrom": [[5.873, 3.371, 13.345], [10.06, 7.42, 6.446], [2.42, 7.739, 7.584], [3.208, 8.053, 9.938], [9.549, 1.589, 14.041], [0.652, 3.664, 9.486], [6.968, 5.803, 10.606], [6.4, 3.985, 6.992], [1.784, 2.726, 12.36], [2.436, 1.305, 12.114], [8.108, 2.316, 11.602], [7.18, 6.887, 6.14], [9.618, 8.591, 7.498], [4.193, 9.152, 12.779], [2.889, 2.609, 8.508], [0.818, 9.158, 9.819], [0.144, 5.092, 10.116], [7.863, 4.808, 9.679], [6.654, 5.325, 6.05], [9.258, 5.562, 9.465], [2.307, 5.9, 5.789], [6.117, 7.909, 5.409], [1.261, 4.264, 12.564], [0.992, 3.598, 6.983], [4.208, 4.289, 10.122], [8.722, 7.001, 5.58], [1.034, 6.441, 9.937], [6.251, 1.048, 8.556], [8.091, 9.01, 7.863], [4.981, 3.804, 17.196], [3.432, 8.661, 8.435], [2.031, 0.815, 10.649], [1.812, 0.17, 13.148], [0.709, 1.144, 8.43], [4.441, 3.704, 12.669], [4.889, 4.062, 7.562], [6.437, 6.049, 12.138], [2.571, 5.163, 8.263], [4.986, 8.916, 6.034], [1.56, 7.912, 12.031], [1.519, 0.052, 9.337], [9.408, 2.283, 12.573], [0.806, 8.001, 5.542], [0.138, 6.085, 7.207], [6.625, 2.439, 6.411], [4.034, 1.174, 12.326], [8.044, 1.025, 10.644], [5.596, 2.748, 14.797], [5.386, 5.984, 15.42], [8.17, 3.535, 10.591], [3.979, 4.844, 11.634], [2.778, 10.134, 8.427], [1.627, 7.841, 10.392], [1.266, 2.675, 8.317], [3.678, 4.028, 8.629], [6.469, 0.862, 6.932], [8.443, 5.689, 15.033], [5.137, -0.024, 12.412], [6.712, 2.323, 12.423], [7.447, 4.266, 8.192], [7.717, 10.283, 6.875], [4.834, 8.659, 7.64], [3.55, 8.438, 5.348], [6.891, 0.231, 9.861], [1.484, 5.181, 7.037], [7.299, 7.582, 7.625], [10.495, 4.744, 11.687], [7.689, 9.421, 9.349], [0.333, 1.9, 14.952], [5.354, 0.035, 6.007], [5.742, 10.294, 10.92], [2.321, 7.546, 5.97], [10.518, 0.276, 20.713], [10.219, 7.136, 16.817], [3.716, 3.715, 24.472], [6.162, 7.209, 24.52], [7.864, 0.187, 20.788], [6.481, 5.457, 22.708], [7.598, 0.209, 22.988], [3.024, 9.408, 18.789], [3.761, 5.454, 22.512], [1.293, 10.003, 17.04], [10.422, 7.037, 20.687], [9.015, 8.957, 22.511], [7.599, 3.708, 22.994], [8.969, 7.21, 24.469], [3.715, 0.21, 24.463], [2.35, 7.206, 22.99], [6.157, 0.205, 24.513], [9.044, 5.513, 16.922], [2.626, 1.696, 18.791], [6.717, 4.751, 13.124], [6.597, 0.229, 19.201], [5.305, 7.126, 20.414], [8.963, 0.211, 24.464], [2.557, 0.225, 20.866], [9.966, 8.976, 17.339], [10.263, 5.457, 24.097], [7.821, 7.326, 20.794], [2.35, 3.708, 22.994], [5.015, 8.955, 24.091], [6.48, 1.959, 22.706], [1.235, 8.958, 22.71], [1.481, 3.469, 15.696], [10.435, 3.602, 20.338], [6.16, 3.704, 24.523], [8.944, 0.051, 16.548], [9.009, 1.962, 22.512], [5.012, 5.456, 24.099], [2.347, 0.209, 22.992], [3.76, 1.965, 22.513], [9.518, 5.304, 20.56], [7.602, 7.207, 22.993], [9.351, 1.943, 20.385], [1.231, 5.457, 22.703], [5.114, 0.234, 20.522], [7.279, 8.725, 15.295], [7.381, 6.91, 17.044], [6.655, 3.708, 18.93], [8.967, 3.715, 24.469], [3.763, 8.955, 22.507], [1.23, 1.958, 22.702], [0.456, 9.003, 19.067], [2.835, 7.249, 20.89], [2.742, 3.723, 20.908], [8.32, 2.077, 15.02], [9.071, 2.156, 17.02], [4.18, 0.059, 16.411], [10.262, 8.956, 24.099], [3.898, 5.436, 20.415], [0.912, 7.205, 24.519], [0.906, 0.209, 24.521], [5.012, 1.958, 24.098], [5.141, 3.729, 20.283], [0.91, 3.705, 24.52], [7.843, 3.711, 20.732], [3.719, 7.208, 24.462], [9.529, 8.78, 20.516], [10.261, 1.958, 24.096], [4.11, 8.798, 20.433], [5.848, 8.883, 18.81], [3.873, 2.061, 20.32], [6.486, 8.956, 22.7], [9.009, 5.459, 22.511], [3.059, 9.215, 16.864], [1.413, 0.284, 19.229], [4.83, 6.182, 11.9], [5.398, 1.842, 18.563], [5.827, 5.641, 18.587], [6.153, 0.097, 13.641], [7.821, 3.768, 17.189], [3.973, 7.573, 17.003], [0.98, 4.473, 14.099], [2.333, 8.498, 15.074], [4.866, 2.057, 16.45], [9.075, 0.036, 13.867], [6.938, 7.243, 13.084], [6.544, 0.894, 16.499], [4.124, 5.616, 17.024], [2.455, 5.182, 11.956], [8.422, 5.664, 18.916], [2.727, 5.048, 16.01], [7.962, 1.877, 18.813], [7.498, 0.038, 15.052], [3.098, 2.304, 15.877], [8.416, 8.776, 18.754], [10.379, 3.841, 16.876], [2.443, 8.936, 13.32], [10.425, 1.416, 18.497], [6.984, 6.82, 15.06], [3.126, 5.508, 18.61], [6.868, 7.231, 19.084]]}, "run_times": ["melt and quench of 2 cells with the learned potential PET-MAD, 64 runs (172 atoms): 2,169 to 5,211 s each on 4 vCPUs (AMD EPYC, Intel Xeon).", "r²SCAN relaxation, 128 runs (172 atoms): 123 to 933 s each on 16 vCPUs (AMD EPYC, Intel Xeon).", "HSE06 single point, 4 runs (172 atoms): 501 to 856 s each on 16 vCPUs (AMD EPYC, Intel Xeon)."]}